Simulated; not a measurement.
{"formula": "PbIn2SnCl6", "space_group": "R3", "property": "refractive index and optical absorption", "method": {"name": "r²SCAN+rVV10 by independent particles, moved to HSE06's gap, without excitons, local fields, phonons or spin–orbit coupling", "program": "dft", "known_error": "In our tests on 54 crystals with direct gaps over 1.2 eV, it missed the refractive index measured below the gap by 3% on average, while Abbe numbers were about a quarter too high, and absorption near the edge was often only half the measured."}, "notes": ["If p, d or f levels of Pb form a band edge, spin–orbit coupling mixes them, which can brighten a weak or forbidden transition, though not one that parity forbids.", "The onsets share the error of HSE06's gap. In our tests on 56 compounds of Tl, Pb or Bi, HSE06 without spin–orbit coupling missed the measured gap by 0.5 eV on average, and was usually too wide.", "If this is a halide perovskite, its gap with the coupling is far too narrow: in our tests by 0.5 eV with germanium, and in static cubic cells by 1.1 to 2.1 with tin and 1.5 with lead.", "Coordinates of k are in the reciprocal axes of the conventional cell.", "The remaining notes are on the crystal's structure and ground state.", "Without spin–orbit coupling, the gap in r²SCAN+rVV10 of a halide of Tl or Pb is typically about 10% too narrow.", "With spin–orbit coupling a gap in r²SCAN+rVV10 is usually too narrow, so it needn't be nearer the real one than the gap without."], "caution": "Some of these results are doubtful; see the notes after them.", "values": {"refractive_index_at_long_wavelengths": 2.19, "electronic_permittivity": 4.81, "refractive_index_at_589_nm": 2.32, "refractive_index_at_589_nm_by_polarisation": {"across c": 2.26, "along c": 2.43}, "birefringence_at_long_wavelengths": 0.107, "birefringence_at_589_nm": 0.166, "abbe_number": 12, "onset_of_direct_absorption_at_1_per_μm_eV": 3.57, "onset_above_band_gap_eV": 0.12, "onset_of_direct_absorption_at_10_per_μm_eV": 3.66, "direct_absorption_at_589_nm_per_μm": 0, "efficiency_of_an_ideal_solar_cell_0.5_μm_thick_by_direct_absorption_percent": 1.0}, "structure": {"cell": {"a": 8.084, "c": 15.442}, "sites": [["Pb", "3a", 0, 0, 0], ["In", "3a", 0, 0, 0.259], ["In", "3a", 0, 0, 0.7598], ["Sn", "3a", 0, 0, 0.5031], ["Cl", "9b", 0.0643, 0.4225, 0.7856], ["Cl", "9b", 0.068, 0.6355, 0.2821]], "relaxed_in": "r²SCAN+rVV10", "starting_structure": "a calculated one from the Alexandria database"}, "ground_state": {"method": "r²SCAN+rVV10", "program": "dft", "energy_above_hull_meV_per_atom": 63, "magnetic_order": "none"}, "notes_on_the_results": {"notes": ["Every transition is moved up by 0.48 eV, which makes the least direct gap 3.54 eV, as in HSE06. The band gap in HSE06 is 3.45 eV, and without phonons nothing is absorbed between the two.", "The transition across r²SCAN+rVV10's least direct gap, at the zone-boundary point k = (0, 0, 1.5), is weak: its Kane energy 2|p|²/m is 0.38 eV, as a mean over polarisations (0.00 across c and 1.1 along c). The first transition at that point whose mean Kane energy is 1 eV or more lies 0.07 eV higher.", "The polarisations' onsets lie close together: their spread, from where one reaches 1 per μm to where all do, is 0.05 eV.", "Up to 11 eV, the mean ε₂, smoothed by 0.1 eV, has peaks of 5.7 at 3.9 eV, 9.4 at 6.1 eV and 1.9 at 10.2 eV.", "Spin–orbit coupling, which is left out, narrows the least direct gap by 0.33 eV, and may move the onsets by as much. A solar cell's efficiency could be far from this one.", "The remaining notes are on the crystal's structure and ground state.", "The crystal's relaxation moved far from the starting structure."]}, "run_times": {"this_property": ["HSE06 single point with band energies (10 atoms, 50 k-points, bands at 3 k-points): 40 s on 16 vCPUs (Intel Xeon).", "r²SCAN+rVV10 single point with independent-particle optics (10 atoms, 4×4×4 k-mesh, 100 bands, k·p interpolation between the k-points): 58 s on 4 vCPUs (Intel Xeon).", "r²SCAN+rVV10 single point with independent-particle optics (10 atoms, 4×4×4 k-mesh, 1 k-point for the optics, 23 empty bands): 32 s on 4 vCPUs (Intel Xeon).", "Together these used 17 vCPU-minutes."]}}